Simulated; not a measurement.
{"formula": "Ag10Si4O13", "space_group": "P-1", "property": "point defect", "of": {"defect": "C on O's site", "site": ["O", "2i", 0.1768, 0.1185, 0.2231]}, "method": {"name": "DD-RSH-CAM supercell at one k-point, with the atoms held where r²SCAN left them after a search in PBEsol, and corrected for its size", "program": "VASP 6.6.1, with our DFT code for the band gap and the permittivities, and pydefect 0.10.1 for the correction", "known_error": "Four deep acceptors' levels were 0.4 to 1.2 eV deeper than measured."}, "notes": ["Charges from +2 to −2 were calculated, in a supercell of 108 atoms whose images lie 10.9 Å apart. There, at one mean-value k-point, away from Γ, VASP relaxed 18 defect structures with PBEsol, and then, with r²SCAN, the best at each charge that the defect held. A relaxation stops, often at its first step in the second functional, once it is predicted to gain under 4 meV more in the first or 8 meV in the second, and that gain is counted. One that runs out of steps may have up to 50 meV left. The size correction (after Kumagai and Oba) uses a static permittivity of 9.8 to 15.2 by axis. Of three sites it is on the one that is lowest at a charge of −2, by 0.95 and 1.44 eV in PBEsol. Its other charges were started only there, and on another site its levels may differ. Of the 13 sites that O has, only three were calculated.", "Only the nearest neighbours are listed, so longer bonds may be left out.", "In our tests on nine oxides of Zn, Cd or main-group metals, DD-RSH-CAM's gap was always wider than the measured one, by 0.7 eV on average. So this gap may be too wide, and levels may lie nearer one edge or both than is given.", "The remaining notes are on the crystal's structure and ground state.", "r²SCAN puts Cu's and Ag's filled d levels too high, so such a compound's gap is typically 0.8 to 1.5 eV too narrow, and can close."], "caution": "Some of these results are doubtful; see the notes after them.", "structure": {"cell": {"a": 7.996, "b": 9.211, "c": 11.367, "alpha": 112.49, "beta": 98.25, "gamma": 101.56}, "sites": [["Ag", "2i", 0.0114, 0.1968, 0.076], ["Ag", "2i", 0.1231, 0.5983, 0.1341], ["Ag", "2i", 0.1678, 0.7192, 0.4202], ["Ag", "2i", 0.1539, 0.4058, 0.4205], ["Ag", "2i", 0.2131, 0.1654, 0.5626], ["Ag", "2i", 0.3208, 0.3695, 0.9295], ["Ag", "2i", 0.3049, 0.0693, 0.0606], ["Ag", "2i", 0.3836, 0.7673, 0.0431], ["Ag", "2i", 0.4269, 0.8691, 0.3282], ["Ag", "2i", 0.4297, 0.267, 0.4076], ["Si", "2i", 0.0716, 0.966, 0.2499], ["Si", "2i", 0.2159, 0.577, 0.7451], ["Si", "2i", 0.2637, 0.9106, 0.7344], ["Si", "2i", 0.4464, 0.5118, 0.2511], ["O", "2i", 0.0158, 0.791, 0.1226], ["O", "2i", 0.1093, -0.005, 0.7082], ["O", "2i", 0.1154, 0.4093, 0.6166], ["O", "2i", 0.1572, 0.7287, 0.7216], ["O", "2i", 0.1691, 0.5797, 0.8793], ["O", "2i", 0.1768, 0.1185, 0.2231], ["O", "2i", 0.1893, 0.9588, 0.376], ["O", "2i", 0.2745, 0.4215, 0.1271], ["O", "2i", 0.3675, 0.8872, 0.6208], ["O", "2i", 0.3894, 0.5578, 0.3892], ["O", "2i", 0.3914, 0.0143, 0.8809], ["O", "2i", 0.4311, 0.6176, 0.7606], ["O", "2i", 0.4318, 0.3268, 0.7556]], "relaxed_in": "r²SCAN", "starting_structure": "a measured one from the Crystallography Open Database"}, "values": {"host_band_gap_eV": 2.62, "stable_charges": [1, 0, -1], "transition_levels": [{"charges": "+1/0", "above_valence_band_eV": 0.88, "below_conduction_band_eV": 1.74}, {"charges": "0/-1", "above_valence_band_eV": 2.06, "below_conduction_band_eV": 0.55}]}, "ground_state": {"method": "r²SCAN", "program": "our DFT code", "energy_above_hull_meV_per_atom": 23, "magnetic_order": "none"}, "notes_on_the_results": {"notes": ["VASP then ran DD-RSH-CAM on five of the defect's structures and on the perfect cell, with the atoms held. Those are the states that were stable in r²SCAN or might become so, and the hybrid hasn't tested any other charge. The valence-band top is the perfect cell's highest level, moved by r²SCAN's step from its k-point to the true top, and the gap of 2.6 eV is DD-RSH-CAM's by our DFT code. DD-RSH-CAM's share of exact exchange falls from 100% at short range to 22% at long range, which is the inverse of the crystal's electronic permittivity, and is half way between at 0.3 Å.", "As the Fermi level rises through the gap, the defect's charge goes from +1 to 0, then −1. (+1/0) lies 0.88 eV above the valence-band top and 1.74 eV below the conduction-band bottom. (0/−1) lies 2.06 eV above the valence-band top and 0.55 eV below the conduction-band bottom.", "Counting from the valence-band top, the study from r²SCAN's energies, in HSE06's gap of 1.6 eV, has (+1/0) at 0.82 eV; (0/−1) at 1.57 eV. That puts (+1/0) 0.82 eV and (0/−1) 0.06 eV below HSE06's conduction-band bottom.", "At a charge of −1, with one unpaired electron and 35% of the atoms' spin on one C, it has 1 Si at 1.85 Å and 4 Ag at 2.12 to 2.30 Å, where O had 1 Si at 1.64 Å and 2 Ag at 2.18 to 2.39 Å, and lies 0.3 Å off the site, and one O atom has moved 0.8 Å off its site. At a charge of 0, it has 1 Si at 1.88 Å and 4 Ag at 2.13 to 2.22 Å, where O had 1 Si at 1.64 Å and 2 Ag at 2.18 to 2.39 Å. At a charge of +1, with one unpaired electron and 38% of the atoms' spin on one C and one O, it has 1 Si at 1.88 Å and 4 Ag at 2.12 to 2.20 Å, where O had 1 Si at 1.64 Å and 1 Ag at 2.18 Å.", "At a charge of +2, DD-RSH-CAM leaves a force of 1.7 eV/Å, net of any in the perfect cell, on an atom of a localised state that misses being stable by 0.14 eV, so that state might gain up to some tenths of an eV by relaxing.", "The remaining notes are on the crystal's structure and ground state.", "The crystal's relaxation moved far from the starting structure."]}, "run_times": {"this_property": ["Our DFT code, r²SCAN DFPT permittivity and Born charges with their ground state (54 atoms, 60 k-points, further k-points of its own for the field's response): 20 min on 16 vCPUs (AMD EPYC).", "Our DFT code, RPA@r²SCAN dielectric matrix at one q-point with its ground state (54 atoms, 1 k-point, 3,066 empty bands, 100 eV screening cutoff): 3.2 min on 16 vCPUs (AMD EPYC).", "Our DFT code, DD-RSH-CAM single point (54 atoms, 12 k-points): 8.0 min on 32 vCPUs (AMD EPYC).", "Our DFT code, DD-RSH-CAM's screened stand-in single point with band energies (54 atoms, 12 k-points, bands at 1 k-point): 10 min on 32 vCPUs (AMD EPYC).", "Our DFT code, r²SCAN single point (54 atoms, 18 k-points): 15 s on 16 vCPUs (AMD EPYC).", "Our DFT code, HSE06 single point with band energies (54 atoms, 12 k-points, bands at 1 k-point): 7.5 min on 32 vCPUs (AMD EPYC).", "Our DFT code, r²SCAN single point with band energies (54 atoms, 36 k-points, bands at 4 k-points): 28 s on 16 vCPUs (AMD EPYC).", "Our DFT code, r²SCAN DFPT Γ-point phonons, permittivity and Born charges with their ground state (54 atoms, 60 k-points, further k-points of its own for the field's response): 61 min on 16 vCPUs (AMD EPYC).", "pydefect, finite-size charge corrections, 22 runs: 2 to 5 s each on 4 vCPUs (Intel Xeon), summing to 52 s.", "Its runs, timed or not, include those on the perfect crystal, and the semilocal search for the defect's structures."]}}